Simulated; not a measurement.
{"formula": "La3PdPt2In3", "space_group": "P-62m", "property": "plasma frequency and Fermi velocity", "method": {"name": "r²SCAN", "program": "The DFT code and BoltzTraP2 26.3.1", "known_error": "In our tests on 28 metals, its plasma frequencies missed the measured ones by 13% in the median and were mostly too high, most of all in the magnets Fe and FeSn, at 1.7 and 2.6 times the measured."}, "notes": ["BoltzTraP2 interpolated the bands from 228 irreducible k-points. The sums over the Fermi surface are at 300 K, without spin–orbit coupling. The plasma frequency is Drude's, unscreened. All electrons are taken to have one mean free path λ, which isn't calculated. Correlations that make electrons heavier are left out."], "structure": {"cell": {"a": 7.799, "c": 4.11}, "sites": [["La", "3f", 0.4173, 0, 0], ["Pd", "1a", 0, 0, 0], ["Pt", "2d", "1/3", "2/3", 0.5], ["In", "3g", 0.7551, 0, 0.5]], "relaxed_in": "r²SCAN", "starting_structure": "a calculated one from the Open Quantum Materials Database"}, "values": {"plasma_frequency_eV": 3.43, "rms_fermi_velocity_1e5_m_per_s": 3.51, "resistivity_times_mean_free_path_1e-16_ohm_m2": 17.4, "lowest_plasma_frequency_eV": 2.94, "highest_plasma_frequency_eV": 4.24, "resistivity_times_mean_free_path_along_best_axis_1e-16_ohm_m2": 10.8, "resistivity_times_mean_free_path_along_worst_axis_1e-16_ohm_m2": 25.2}, "ground_state": {"method": "r²SCAN", "program": "dft", "energy_above_hull_meV_per_atom": 0, "magnetic_order": "none"}, "notes_on_the_results": {"notes": ["The plasma frequency is 2.94 eV in the ab plane and 4.24 along c, with a root mean square of 3.43. On their own k-mesh, these sums have 0.88 states per eV and atom at the Fermi level.", "The resistivity times λ is 25.2 × 10⁻¹⁶ Ω m² in the ab plane and 10.8 along c, with a harmonic mean of 17.4."]}, "run_times": {"this_property": ["r²SCAN single point with band energies (9 atoms, 250 k-points, bands at 42 k-points): 31 s on 4 vCPUs (AMD EPYC).", "r²SCAN single point with band energies, 4 runs (9 atoms, 250 k-points): from 17 s (bands at 108 k-points) to 31 s (bands at 320 k-points) on 16 vCPUs (AMD EPYC), summing to 99 s.", "BoltzTraP2, band interpolation and Boltzmann transport, 3 runs (9 atoms, 6 bands): from 5 s (42 irreducible k-points) to 6 s (228 irreducible k-points) on 4 vCPUs (AMD EPYC), summing to 16 s.", "Together these used 30 vCPU-minutes."]}}